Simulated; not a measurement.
{"formula": "AcGaS3", "space_group": "C2/m", "property": "Bader charges", "method": {"name": "r²SCAN+rVV10, with Bader's analysis of the density", "program": "our DFT code", "known_error": "In our tests on over 100 crystals, our DFT code's and VASP's mean charges of an element differed by 0.01 e in the median, and by about 0.3 e at most, in perchlorates, where our DFT code's match a calculation with all the electrons."}, "notes": ["Sites are numbered by element in the order of the structure's list, and are given only where an element's atoms differ by 0.05 e or more.", "A Bader charge is not an oxidation state: in a salt it's usually smaller, and in an alloy it also counts how the atoms share the space.", "Our own script averages the atoms' charges, and gives any maximum of the density on a bond between two like atoms of a non-metal or metalloid to those atoms.", "The values leave out spin–orbit coupling.", "The remaining notes are on the crystal's structure and ground state.", "The gap in r²SCAN+rVV10 is typically 20 to 30% too narrow, by our tests."], "values": {"mean_charges_e": {"Ga": 1.32, "Ac": 2.13, "S": -1.15}, "charges_of_unlike_sites_e": {"S1": -1.07, "S2": -1.19}, "mean_basin_volumes_Å3": {"Ga": 12.1, "Ac": 24.7, "S": 28.4}}, "structure": {"cell": {"a": 12.078, "b": 9.001, "c": 4.492, "beta": 90.76}, "sites": [["Ga", "4g", 0, 0.1782, 0], ["Ac", "4i", 0.2767, 0, 0.2516], ["S", "4i", 0.1018, 0, 0.7535], ["S", "8j", 0.1338, 0.2999, 0.2464]], "relaxed_in": "r²SCAN+rVV10", "starting_structure": "a calculated one from the Alexandria database"}, "ground_state": {"method": "r²SCAN+rVV10", "program": "our DFT code", "energy_above_hull_meV_per_atom": 2, "magnetic_order": "none"}, "run_times": {"this_property": ["Our DFT code, r²SCAN+rVV10 single point with Bader charges (10 atoms, 150 k-points): 49 s on 4 vCPUs (Intel Xeon)."]}}